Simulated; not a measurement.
{"conductor": "Al3Lu (L12)", "grain_boundary": "asymmetric 35.4° boundary (1 -4 1)/(-11 -4 5) (Σ27)", "series": ["Asymmetric high-angle grain boundaries in Al3Lu (L12)", "The asymmetric 35.4° boundary (1 -4 1)/(-11 -4 5) (Σ27) in cubic conductors"], "method_of_the_energies": "Plane-wave PAW DFT in our DFT code, at 0 K, without vibrations or spin–orbit coupling. The periodic cell has 404 atoms, and two boundaries about 17 Å apart, which an inversion makes alike. r²SCAN relaxed its atoms (to 0.015 eV/Å, on a coarser mesh, and without the program's test for saddles) and its third vector. The energies are single points on a mesh of 10 k-points in the whole zone, in a single layer along the normal, with a Gaussian smearing of 0.15 eV extrapolated to none, and with the search for lower electronic states on. Those in PBEsol and RPBE are on r²SCAN's structures, scaled evenly to each method's own bulk volume. The plane waves fade out smoothly around 450 eV in r²SCAN, 450 eV in PBEsol and 450 eV in RPBE. The boundary's energy is the excess over the perfect crystal, on the same k-points in the plane, so that much of their error cancels.", "method_of_the_resistance": "Landauer transmission at zero bias between two semi-infinite perfect crystals, from plane-wave PAW DFT in our DFT code, in r²SCAN, PBEsol and LAK (the meta-GGA of Lebeda, Aschebrock and Kümmel), all on one structure. The junction's potential comes from a slab of 576 atoms, with about 15 Å or more of each crystal, k-points that span 38 Å or more, a Gaussian smearing of 0.1 eV and no search for lower electronic states. Each crystal's potential comes from a bulk run of its own. The plane waves fade out smoothly around 300 eV in r²SCAN, 300 eV in PBEsol and 570 eV in LAK. The conductance per area, G, is averaged over the electrons' energies at 300 K, with the atoms at rest, and is summed over 26 inequivalent k-points in r²SCAN, on a fixed mesh of 8×6. With G₁ and G₂ the perfect crystals' ballistic conductances, the specific resistance is 1/G − (1/G₁ + 1/G₂)/2, a formula that takes the arriving electrons' directions to be randomised. 1 fΩ m² is 10⁻¹⁵ Ω m². The junction is one boundary of the periodic cell, cut midway to the next on each side, and not relaxed again. The program's second, refined self-consistent run was left out.", "structure_found_by": "Learned potentials only proposed the structures. 4 independent searches, and one more from their best, made 11,317 trials on the learned NEP89 and PET-MAD-XS, many with annealing, that varied the grains' slide and the boundary's number of atoms, and exchanged unlike atoms, at the crystal's own composition. The learned PET-MAD ranked the best, and another learned potential annealed the lowest again. r²SCAN relaxed 22 candidates, and this is the lowest that ended soundly, as the relaxation's mesh ranked them. No larger repeat was tried, and the search kept the boundary to a layer about 10 Å thick.", "tests": "These tests began from our usual meshes, which have a single layer of k-points along the normal. We tested one randomly drawn high-angle boundary in each of nine conductors, in r²SCAN. Grains about 1.7 times as thick changed the energy by at most 3%. Outside MoSi2, they changed the resistance by 4% in Cu and by under 2% in the rest. In six, 18 Å of each crystal in place of 11, and a finer sum over k-points, each changed the resistance by under 1%. MoSi2's changed by 7% with a longer slab and by 2% with a finer sum. Searches twice as long, from other seeds, changed the energy by at most 1.9% for eight boundaries in elemental metals and eight in compounds, but two of their resistances by 5 and 9%. For one boundary each in CoAl, RhAl, IrAl, NiSi and NiSi2, 22 Å of each crystal in place of 15 changed the resistance by at most 0.4%, though a crystal's potential had strayed by up to 0.5 eV. On 15 ordered grain boundaries in 11 conductors, 25 Å of each crystal in the slab changed the resistance by at most 0.5%. As a second code, SIESTA with TBtrans repeated 21 of our smaller general boundaries and faults in PBEsol, on the same structures and by the same formula. Of those, 9 had guests, and all were drawn at random. Our DFT code's whole resistance differed from SIESTA's by a median 0.9%, and by at most 19%.", "lab_check": "We found no usable measurement of the resistance of a boundary or fault in such a compound. On elemental metals' clean boundaries this method missed its lab check, as in earlier studies, since real polycrystals resisted up to several times as much. These energies haven't been compared with measurements.", "geometry": {"chosen": "At random, from the boundaries with unlike planes on the two sides that fit a small periodic cell, are turned by over 15° and lie over 10° from a symmetric one, leaving out those near Σ3 to Σ11. It stands for a general boundary, but isn't a draw from a real film's.", "lower grain": {"plane": "(1 -4 1)", "along_x": "[-1 -1 -3]"}, "upper grain": {"plane": "(-11 -4 5)", "along_x": "[-1 -1 -3]"}, "disorientation_deg": 35.4, "that_smallest_equivalent_rotation's_axis_from_the_boundary's_normal_deg": 18, "sigma": 27, "largest_strain_of_either_grain_in_the_plane_percent": 0.0, "r²SCAN_lattice_constants_A": [4.16, 4.16, 4.16]}, "energy_J_m2": {"r²SCAN": 1.06, "PBEsol": 1.07, "RPBE": 0.84}, "resistance": {"r²SCAN": {"specific_resistance_fOhm_m2": 1.77, "conductance_per_fOhm_m2": 0.2834, "perfect_crystal's_ballistic_conductance_per_fOhm_m2": {"lower grain": 0.572, "upper grain": 0.564}, "percent_of_channels_reflected": {"lower grain": 50.4, "upper grain": 49.7}, "percent_that_must_reflect_for_want_of_a_channel_at_the_same_wavevector_of_this_cell": {"lower grain": 6.0, "upper grain": 5.0}, "change_in_the_resistance_on_every_other_k_point_percent": 0.8}, "PBEsol": {"specific_resistance_fOhm_m2": 1.72, "conductance_per_fOhm_m2": 0.2954, "perfect_crystal's_ballistic_conductance_per_fOhm_m2": {"lower grain": 0.603, "upper grain": 0.596}, "percent_of_channels_reflected": {"lower grain": 51.0, "upper grain": 50.4}, "percent_that_must_reflect_for_want_of_a_channel_at_the_same_wavevector_of_this_cell": {"lower grain": 7.0, "upper grain": 6.0}, "change_in_the_resistance_on_every_other_k_point_percent": -0.7}, "LAK": {"specific_resistance_fOhm_m2": 1.77, "conductance_per_fOhm_m2": 0.2827, "perfect_crystal's_ballistic_conductance_per_fOhm_m2": {"lower grain": 0.57, "upper grain": 0.561}, "percent_of_channels_reflected": {"lower grain": 50.4, "upper grain": 49.6}, "percent_that_must_reflect_for_want_of_a_channel_at_the_same_wavevector_of_this_cell": {"lower grain": 6.0, "upper grain": 4.0}, "change_in_the_resistance_on_every_other_k_point_percent": 0.2}}, "its_range_across_methods_as_percent_of_their_mean": 3.0, "resistivity_that_one_such_boundary_across_a_line_every_10_nm_would_add_uOhm_cm": {"r²SCAN": 17.7, "PBEsol": 17.2, "LAK": 17.7}, "resistance_over_that_of_a_wall_that_scatters_every_electron_at_random": {"r²SCAN": 1.0, "PBEsol": 1.0, "LAK": 1.0}, "copper_by_the_same_methods": {"of": "the same boundary", "specific_resistance_fOhm_m2": {"r²SCAN": 0.167, "PBEsol": 0.168, "LAK": 0.171}, "this_one's_over_that": {"r²SCAN": 11, "PBEsol": 10, "LAK": 10}}, "another_form_of_this_boundary": {"about": "In r²SCAN, the highest form on which one of the searches ended, as the relaxation's mesh ranked them.", "energy_J_m2": 1.09, "specific_resistance_fOhm_m2": 1.79}, "the_boundary": {"about": "In r²SCAN, against the perfect crystal with as many atoms. An atom is disturbed if its dozen or so nearest neighbours lie, as a root mean square, over 0.29 Å from their places on either side, where one of the wrong element counts as missing.", "repeat's_area_A2": 220.3, "excess_volume_A3_per_A2": 0.46, "disturbed_atoms_per_nm2": 33.6, "thickness_of_their_layer_A": 8.0, "change_in_pairs_within_3.55_A_per_nm2": {"Al–Al": -11.8, "Al–Lu": -10.0, "Lu–Lu": 1.8}, "shortest_distances_A": {"Al–Al": {"here": 2.54, "in_the_bulk": 2.94}, "Al–Lu": {"here": 2.75, "in_the_bulk": 2.94}, "Lu–Lu": {"here": 3.16, "in_the_bulk": 4.16}}, "roomiest_hole's_distance_to_its_atoms_A": {"here": 2.45, "in_the_bulk": 2.08}}, "structure": {"repeat_in_the_plane_A": [[13.7969, 0.0, 0.0], [-6.2713, 15.9642, 0.0]], "lower_crystal": {"fills_the_heights_below_A": -0.245, "vectors_A": [[2.5085, 5.3214, 0.0], [-11.2884, 5.3214, 0.0], [-3.7628, -1.4782, 0.9805]], "atoms_A": [["Lu", 3.763, 3.104, 1.471], ["Al", 1.254, 2.661, 0.0], ["Al", 2.509, 5.321, 0.0], ["Al", 1.254, 4.287, 2.451]]}, "atoms_between_A": [["Al", 1.255, 2.661, -0.004], ["Al", 2.506, 5.316, -0.003], ["Al", 0.0, 0.0, 0.0], ["Al", 3.763, 7.982, 0.0], ["Al", 6.27, 13.303, 0.004], ["Al", 5.02, 10.648, 0.003], ["Al", -2.51, 12.556, 0.494], ["Lu", -3.769, 9.905, 0.494], ["Al", 8.786, 7.243, 0.496], ["Lu", -1.259, 15.222, 0.504], ["Lu", 7.526, 4.592, 0.508], ["Al", 6.272, 1.93, 0.511], ["Al", 2.522, 11.823, 0.954], ["Al", 1.252, 9.156, 0.966], ["Al", -0.003, 6.494, 0.971], ["Al", 3.779, 14.482, 0.974], ["Al", -1.26, 3.832, 0.981], ["Al", 11.301, 1.179, 0.986], ["Lu", -5.011, 13.757, 1.456], ["Al", 7.521, 11.095, 1.473], ["Al", 2.511, 0.446, 1.479], ["Al", 5.009, 5.762, 1.486], ["Lu", 6.268, 8.415, 1.489], ["Lu", 3.753, 3.113, 1.492], ["Al", 0.024, 12.997, 1.909], ["Al", 1.29, 15.693, 1.915], ["Al", 8.806, 2.376, 1.957], ["Al", 10.033, 5.029, 1.968], ["Al", -1.271, 10.343, 1.973], ["Al", -2.521, 7.705, 1.996], ["Al", 3.748, 9.598, 2.432], ["Lu", 2.498, 6.935, 2.444], ["Al", 1.248, 4.273, 2.45], ["Al", 6.284, 14.921, 2.466], ["Lu", 0.003, 1.609, 2.474], ["Lu", 5.011, 12.265, 2.485], ["Al", 5.03, 0.929, 2.939], ["Al", -2.517, 14.151, 2.959], ["Al", 8.785, 8.878, 2.964], ["Al", 7.51, 6.187, 2.964], ["Al", 6.258, 3.564, 2.989], ["Al", -3.77, 11.562, 2.997], ["Lu", 1.259, 10.793, 3.385], ["Al", 2.531, 13.461, 3.399], ["Al", -0.035, 8.104, 3.408], ["Lu", -1.27, 5.441, 3.421], ["Lu", 10.064, 0.167, 3.431], ["Al", 11.31, 2.798, 3.469], ["Al", 6.222, 10.03, 3.9], ["Al", 7.578, 12.737, 3.924], ["Al", 2.509, 2.083, 3.931], ["Al", -4.978, 15.322, 3.967], ["Al", 4.959, 7.341, 3.99], ["Al", 3.763, 4.745, 4.001], ["Lu", 0.065, 14.653, 4.256], ["Al", 7.54, 1.366, 4.311], ["Al", -1.208, 12.021, 4.329], ["Al", 10.019, 6.667, 4.415], ["Lu", 8.802, 3.975, 4.445], ["Lu", -2.544, 9.402, 4.546], ["Al", 1.254, 5.837, 4.893], ["Al", 2.54, 8.55, 4.913], ["Al", 3.672, 11.207, 4.922], ["Al", -0.018, 3.232, 4.956], ["Al", 4.973, 13.961, 4.961], ["Al", 12.565, 0.556, 5.016], ["Al", -2.455, 15.795, 5.217], ["Al", 8.645, 10.505, 5.339], ["Lu", 7.446, 7.82, 5.364], ["Al", 6.25, 5.155, 5.477], ["Lu", 4.983, 2.524, 5.502], ["Lu", -3.646, 13.091, 5.689], ["Al", 0.074, 9.57, 5.709], ["Al", -1.348, 7.038, 5.881], ["Al", 1.249, 12.484, 5.924], ["Al", 2.547, 15.064, 5.926], ["Al", 11.317, 4.428, 5.933], ["Al", 10.095, 1.701, 5.988], ["Al", 2.416, 3.697, 6.208], ["Lu", 6.159, 11.712, 6.225], ["Al", 7.496, 14.287, 6.255], ["Al", 4.921, 9.035, 6.367], ["Lu", 1.355, 1.024, 6.402], ["Al", 6.554, 0.426, 6.593], ["Lu", 3.715, 6.275, 6.719], ["Al", 8.764, 5.619, 6.822], ["Al", -0.868, 13.992, 6.868], ["Al", 9.897, 8.126, 6.933], ["Al", 1.092, 7.525, 6.945], ["Al", 7.561, 2.975, 6.966], ["Al", -1.134, 11.378, 7.069], ["Al", 3.551, 12.877, 7.346], ["Al", 12.579, 2.222, 7.382], ["Lu", 2.318, 10.176, 7.504], ["Lu", 0.06, 4.88, 7.522], ["Al", -3.617, 10.63, 7.572], ["Lu", 5.205, 15.396, 7.749], ["Al", 4.081, 0.543, 7.797], ["Al", 7.406, 9.448, 7.857], ["Al", 6.354, 6.722, 7.922], ["Al", 8.71, 0.695, 8.258], ["Al", 11.008, 6.155, 8.27], ["Al", 5.344, 4.005, 8.282], ["Al", -4.536, 14.824, 8.286], ["Lu", -1.156, 8.7, 8.342], ["Lu", 10.118, 3.351, 8.438], ["Al", -2.61, 13.068, 8.586], ["Al", 5.099, 11.059, 8.728], ["Lu", 7.938, 12.22, 8.785], ["Al", 0.097, 15.34, 8.902], ["Lu", 2.729, 2.85, 9.036], ["Al", 4.324, 8.6, 9.061], ["Al", 0.33, 0.986, 9.309], ["Al", 8.319, 5.512, 9.409], ["Al", 1.741, 7.518, 9.414], ["Lu", 0.379, 12.54, 9.525], ["Al", 3.006, 14.186, 9.63], ["Al", 7.554, 2.978, 9.788], ["Al", -0.844, 6.197, 9.925], ["Al", -2.009, 10.91, 10.042], ["Al", 5.269, 1.607, 10.062], ["Lu", 9.318, 9.405, 10.11], ["Al", 6.876, 7.777, 10.311], ["Al", 2.924, 0.059, 10.326], ["Lu", 4.275, 6.162, 10.332], ["Al", 5.425, 13.092, 10.47], ["Al", 2.967, 11.376, 10.483], ["Al", 7.784, 14.57, 10.496], ["Al", 1.567, 4.943, 10.583], ["Lu", -0.947, 3.365, 10.592], ["Al", 0.584, 9.808, 10.652], ["Al", 10.535, 1.608, 10.839], ["Lu", 7.867, 0.35, 11.103], ["Al", -2.01, 8.322, 11.168], ["Al", -0.878, 14.722, 11.314], ["Lu", -3.399, 13.221, 11.355], ["Al", 9.337, 6.809, 11.379], ["Al", 6.686, 5.173, 11.504], ["Lu", 5.497, 10.161, 11.569], ["Al", 4.076, 3.645, 11.608], ["Al", 1.576, 2.171, 11.694], ["Al", 8.03, 11.583, 11.704], ["Al", 3.031, 8.581, 11.776], ["Al", 12.902, 0.63, 11.833], ["Al", 4.216, 15.098, 11.973], ["Al", 1.707, 13.545, 12.107], ["Lu", 0.487, 7.183, 12.147], ["Lu", 9.239, 3.988, 12.176], ["Al", -2.034, 5.567, 12.308], ["Al", -0.794, 12.046, 12.318], ["Al", 6.659, 2.527, 12.566], ["Al", -3.301, 10.517, 12.579], ["Al", 7.969, 8.939, 12.709], ["Lu", 4.143, 1.0, 12.766], ["Al", 5.476, 7.409, 12.821], ["Al", -4.636, 15.438, 12.867], ["Al", 2.95, 5.92, 13.031], ["Lu", 6.705, 13.872, 13.079], ["Al", 4.206, 12.376, 13.086], ["Al", 0.42, 4.384, 13.173], ["Lu", 1.74, 10.824, 13.252], ["Al", 11.718, 2.865, 13.309], ["Al", 9.205, 1.339, 13.488], ["Al", -0.795, 9.363, 13.527], ["Al", 0.414, 15.76, 13.687], ["Lu", 10.498, 7.807, 13.754], ["Al", 7.974, 6.223, 13.837], ["Al", -2.102, 14.233, 13.854], ["Al", -4.575, 12.7, 14.02], ["Lu", 5.416, 4.715, 14.047], ["Al", 6.691, 11.154, 14.153], ["Al", 2.903, 3.207, 14.2], ["Al", 4.224, 9.653, 14.282], ["Lu", 0.416, 1.671, 14.35], ["Al", 11.719, 0.134, 14.499], ["Al", 1.725, 8.153, 14.521], ["Lu", 2.941, 14.572, 14.633], ["Al", -0.811, 6.592, 14.696], ["Al", 0.449, 13.05, 14.789], ["Al", 10.458, 5.054, 14.809], ["Al", 7.967, 3.535, 14.95], ["Lu", -2.057, 11.54, 15.01], ["Al", 9.21, 10.005, 15.166], ["Al", 5.438, 2.018, 15.189], ["Lu", 6.704, 8.449, 15.314], ["Al", 2.924, 0.502, 15.358], ["Al", 4.197, 6.949, 15.493], ["Al", -5.846, 14.929, 15.501], ["Al", 5.438, 13.379, 15.633], ["Lu", 1.687, 5.432, 15.673], ["Al", 2.95, 11.855, 15.765], ["Al", -0.827, 3.898, 15.799], ["Lu", 10.475, 2.355, 15.957], ["Al", 0.459, 10.366, 15.966], ["Al", 7.962, 0.833, 16.125], ["Al", -2.054, 8.83, 16.165], ["Lu", -0.821, 15.268, 16.306], ["Al", 9.207, 7.279, 16.31], ["Al", 6.693, 5.755, 16.469], ["Al", -3.328, 13.747, 16.494], ["Lu", 7.954, 12.212, 16.631], ["Al", 4.186, 4.235, 16.664], ["Al", 5.444, 10.675, 16.77], ["Al", 1.685, 2.714, 16.818], ["Al", 12.977, 1.178, 16.961], ["Lu", 2.943, 9.16, 16.961]], "upper_crystal": {"fills_the_heights_above_A": 17.043, "vectors_A": [[-13.7969, 0.0, 0.0], [6.2713, -15.9642, 0.0], [-5.0171, -3.0549, 0.3268]], "atoms_A": [["Lu", 1.689, -0.004, 17.942], ["Al", -0.82, -1.532, 18.105], ["Al", 0.434, -1.039, 15.49], ["Al", -0.82, 1.178, 16.961]]}}, "run_times": ["r²SCAN relaxation of the bulk, in our DFT code (4 atoms): 10 s on one H100.", "search for the boundary's low forms, on the learned potentials NEP89, PET-MAD-XS and PET-MAD, 5 runs: 9,212 to 9,286 s each on 32 vCPUs (AMD EPYC, Intel Xeon).", "anneals by molecular dynamics, and relaxations with a learned potential, and not DFT, 3 runs (372 to 404 atoms): 389 to 474 s each on one shared H100.", "r²SCAN relaxation of a form of the boundary, in our DFT code, 22 runs (372 to 404 atoms): 17 to 29 s each on one H100.", "r²SCAN single points of the grains' perfect crystals, in our DFT code, 2 runs (4 atoms): 11 to 12 s each on one H100.", "r²SCAN single point of the bicrystal, in our DFT code, 2 runs (372 to 404 atoms): 52 to 90 s each on one H100.", "PBEsol relaxation of the bulk, in our DFT code (4 atoms): 11 s on 16 vCPUs (Intel Xeon).", "PBEsol single point of the bicrystal, in our DFT code (404 atoms): 32 s on one H100.", "PBEsol single points of the grains' perfect crystals, in our DFT code (4 atoms): 15 s on one H100.", "RPBE relaxation of the bulk, in our DFT code (4 atoms): 8 s on 16 vCPUs (AMD EPYC).", "RPBE single point of the bicrystal, in our DFT code (404 atoms): 34 s on one H100.", "RPBE single points of the grains' perfect crystals, in our DFT code (4 atoms): 11 s on one H100.", "r²SCAN transmission in our DFT code, 2 runs (560 to 576 atoms): 355 to 412 s each on one H100.", "PBEsol transmission in our DFT code (576 atoms): 428 s on one H100.", "LAK transmission in our DFT code (576 atoms): 1,278 s on one H100."]}